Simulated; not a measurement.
{"formula": "SrV2O6", "space_group": "C2/c", "property": "orbital make-up of the electronic states", "method": {"name": "r²SCAN, with Löwdin's projections of the states", "program": "our DFT code", "known_error": "In our tests on 61 crystals, our DFT code and VASP agreed within 0.05 eV on a centre and 1 point on a share nine times in ten, but another choice of orbitals often changes a share by 10 to 60% of itself, and typically moves a centre by 0.1 eV, or by 0.3 for an early metal's d and 0.7 for a metal's p."}, "notes": ["Our DFT code projects the states on free atoms' orbitals, made orthogonal by Löwdin's method, and our own script averages over energy, so counts and shares are approximate.", "A shell's centre is the mean energy of the middle 80% of its filled states, over all its element's atoms, and its marks are the means around their 10% and 90% points. Its count includes its share of the bonds, so a formally empty shell has one too.", "What a shell has below the lowest energy that is counted, as in the 2s bands of N, O and F, is left out, so its count can be short.", "Energies are from the valence-band top, and states are counted down to −12 eV. A shell may have gaps between its marks, so its centre is a mean and needn't be a level. Weight in a distant band can pull a mark far out, and the centre too.", "The shares of the highest filled and the lowest empty state are means over any states that are degenerate with them. Those within 0.3 eV can differ, since a flatter band nearby can outweigh that state.", "The rest of the states lies in shells that aren't named, such as most elements' outer s, or in no orbital, as between the atoms. Most metals' empty p shells aren't projected on, so their neighbours' counts and shares take in part of that weight.", "The empty d shell of Sr is projected on for the shares, and not for the counts.", "The d shell of Sr is wide enough to take in part of the neighbours' states, so its weight in the filled states can be too high.", "The remaining notes are on the crystal's structure and ground state.", "In our tests on thirteen oxides of pentavalent V, the gap in r²SCAN was from 13% narrower than the measured one to 30% wider, and more often wider."], "values": {"filled_shells": {"V 3d": {"electrons_per_atom": 2.9, "centre_eV": -2.74, "lower_mark_eV": -3.7, "upper_mark_eV": -1.5}, "O 2p": {"electrons_per_atom": 4.8, "centre_eV": -1.66, "lower_mark_eV": -3.3, "upper_mark_eV": -0.2}}, "shares_within_0.3_eV_of_the_valence_band_top_percent": {"O 2p": 97, "Sr 4d": 1, "V 3d": 1, "the rest": 1}, "shares_within_0.3_eV_of_the_conduction_band_bottom_percent": {"V 3d": 73, "O 2p": 22, "Sr 4d": 2, "the rest": 3}, "shares_of_the_highest_filled_state_percent": {"O 2p": 97, "V 3d": 1, "Sr 4d": 1, "the rest": 1}, "shares_of_the_lowest_empty_state_percent": {"V 3d": 74, "O 2p": 19, "Sr 4d": 4, "the rest": 2}}, "structure": {"cell": {"a": 10.845, "b": 10.483, "c": 5.916, "beta": 109.01}, "sites": [["Sr", "4e", 0, 0.1231, 0.25], ["V", "8f", 0.2013, 0.4263, 0.2308], ["O", "8f", 0.1366, 0.0597, 0.6651], ["O", "8f", 0.1408, 0.4942, 0.45], ["O", "8f", 0.1598, 0.2757, 0.2019]], "relaxed_in": "r²SCAN", "starting_structure": "a calculated one from the Alexandria database"}, "ground_state": {"method": "r²SCAN", "program": "our DFT code", "energy_above_hull_meV_per_atom": 22, "magnetic_order": "none"}, "notes_on_the_results": {"notes": ["The remaining notes are on the crystal's structure and ground state.", "The crystal lies 22 meV per atom above another structure of this formula, a measured one (COD 1540209) in space group Pnma."]}, "run_times": {"this_property": ["Our DFT code, r²SCAN single point with density of states, 2 runs (18 atoms, 80 k-points, 640-point k-mesh for the density of states): 36 to 37 s each on 16 vCPUs (AMD EPYC).", "Of these, the runs added for the analysis of the shells (methods run: r²SCAN) used 9.6 vCPU-minutes.", "Of these, the runs added for the analysis of the band edges (methods run: r²SCAN) used 9.9 vCPU-minutes.", "A calculation may also rest on runs that weren't added for it."]}}